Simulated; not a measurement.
{"formula": "TaI2Cl2", "space_group": "Immm", "property": "point defect", "of": {"defect": "Se on Cl's site"}, "method": {"name": "r²SCAN+rVV10 supercell at one k-point, searched from several starting structures in PBEsol, corrected for its size, and set against HSE06's band edges", "program": "VASP 6.6.1, with our DFT code for the band edges and the permittivity, and pydefect 0.10.1 for the correction", "known_error": "Twenty-four acceptors' levels were 0.26 eV from measured ones on average, and mostly too deep; formation energies were 0.5 eV off for Schottky and Frenkel pairs, nearly all in halides, and a like calculation of neutral oxygen vacancies was 0.8 eV off."}, "notes": ["Charges from +1 to −1 were calculated, in a supercell of 50 atoms whose images lie 11.1 Å apart. There, at one mean-value k-point, away from Γ, VASP relaxed nine defect structures with PBEsol, and then, with r²SCAN+rVV10, the best at each charge that the defect held. A relaxation stops, often at its first step in the second functional, once it is predicted to gain under 4 meV more in the first or 8 meV in the second, and that gain is counted. One that runs out of steps may have up to 50 meV left. The size correction (after Kumagai and Oba) uses a static permittivity of 5.5 to 11.0 by axis.", "Only the nearest neighbours are listed, so longer bonds may be left out.", "The remaining notes are on the crystal's structure and ground state.", "The gap of a halide in r²SCAN+rVV10 is typically 25 to 35% too narrow, by our tests."], "structure": {"cell": {"a": 7.503, "b": 8.182, "c": 9.816}, "sites": [["Ta", "4e", 0.208, 0, 0], ["I", "4i", 0, 0, 0.231], ["I", "4j", 0.5, 0, 0.1936], ["Cl", "8n", 0.23, 0.2826, 0]], "relaxed_in": "r²SCAN+rVV10", "starting_structure": "a calculated one from the Materials Project"}, "values": {"host_band_gap_eV": 2.0, "stable_charges": [1, 0, -1], "transition_levels": [{"charges": "+1/0", "above_valence_band_eV": 0.54, "below_conduction_band_eV": 1.46}, {"charges": "0/-1", "above_valence_band_eV": 1.15, "below_conduction_band_eV": 0.85}], "formation_energy_with_fermi_level_at_valence_band_top_eV": {"+1": 0.92, "0": 1.46, "-1": 2.6}, "formation_energy_with_fermi_level_in_mid_gap_eV": 1.46, "growth_for_these_energies": {"chemical_potentials_from_elements_at_0_K_eV": {"Se": -1.0, "Cl": -1.88}, "in_equilibrium_with": ["solid Ta₃ICl₆ (structure by analogy)", "solid Ta₃SeCl₇ (structure by analogy)", "solid Ta₃SeI₇ from the Materials Project"]}, "unpaired_electrons": {"+1": 0, "0": 1, "-1": 0}, "capture_of_a_carrier": {"charge_before": -1, "captures": "hole", "zero_phonon_line_eV": 1.15, "relaxation_energy_eV": 0.37, "mean_phonon_energy_meV": 16, "huang_rhys_factor": 23.6, "classical_barrier_to_nonradiative_capture_eV": 0.4, "emission_peak_if_radiative_eV": 0.77, "emission_width_at_300_K_eV": 0.33}}, "ground_state": {"method": "r²SCAN+rVV10", "program": "our DFT code", "energy_above_hull_meV_per_atom": 0, "magnetic_order": "none"}, "notes_on_the_results": {"notes": ["Aligned by the mean electrostatic potential, HSE06's valence-band top lies 0.38 eV below r²SCAN+rVV10's, and its conduction-band bottom 0.27 eV above r²SCAN+rVV10's, whose gap is 1.35 eV with the supercell's settings. These values leave out spin–orbit coupling, which narrows the ground state's gap by 0.06 eV. Unless it is said below, a deep level stays put while those edges move, so its depth changes by that edge's shift.", "At a charge of −1, it has 1 Ta at 2.32 Å, where Cl had 1 Ta at 2.32 Å. At a charge of 0, with one unpaired electron and 86% of the atoms' spin on two Ta, it has 1 Ta at 2.30 Å, where Cl had 1 Ta at 2.32 Å. At a charge of +1, it has 1 Ta at 2.30 Å, where Cl had 1 Ta at 2.32 Å.", "By these energies the crystal can't form from Cl₂ and I₂ at 1000 K and 1 bar (−1.20 eV for Cl and −1.06 eV for I), so the growth that needs the least of those gases is taken, whether or not it is the best.", "At a charge of −1 the defect can capture a hole from the valence-band top, which frees 1.15 eV. The atoms then move, by 4.6 amu^½ Å in mass-weighted distance, and give 0.37 eV to phonons, so the emission peaks at 0.77 eV. Of that relaxation, 0.08 eV is the correction for the cell's size, mostly for the ions' polarisation beyond it. The motion and its forces are only those within the cell. By the forces that set off that motion, the phonons' mean energy is 16 meV, and so the Huang–Rhys factor is 24. That makes the band 0.18 eV wide at half its height in the cold, and 0.33 eV at 300 K. The two states' parabolas cross 0.40 eV up, which is the classical barrier to capture without light. Any error in HSE06's gap passes into these energies. Stiff modes rule the phonons' mean energy, so the Huang–Rhys factor is a lower bound. The hole is taken from its band's edge, though by this method it first traps itself in this crystal, by 0.31 eV, which would lower the zero-phonon line by as much. In our tests in GaN, this method's emission peaks were 0.15 to 0.9 eV too low."]}, "run_times": {"this_property": ["Our DFT code, r²SCAN single point, 2 runs (10 atoms): 8 s (3×3×3 k-mesh) and 13 s (5×5×5 k-mesh) on 4 vCPUs (AMD EPYC).", "Our DFT code, r²SCAN single point with band energies, 2 runs (10 atoms, 3×3×3 k-mesh): 11 s (bands at 24 k-points) and 18 s (bands at 55 k-points) on 4 vCPUs (AMD EPYC).", "Our DFT code, HSE06 single point with band energies (10 atoms, 4×4×4 k-mesh, bands at 2 k-points): 2.2 min on 16 vCPUs (Intel Xeon).", "Our DFT code, r²SCAN single point with band energies (10 atoms, 4×4×4 k-mesh, bands at 4 k-points): 17 s on 4 vCPUs (Intel Xeon).", "Our DFT code, r²SCAN DFPT Γ-point phonons, permittivity and Born charges with their ground state (10 atoms, 96 k-points, further k-points of its own for the field's response): 70 s on 16 vCPUs (Intel Xeon).", "pydefect, finite-size charge corrections, 9 runs: 2 to 3 s each on 4 vCPUs (AMD EPYC), summing to 20 s.", "Its runs, timed or not, include those on the perfect crystal, and any on an element, but not those behind its hull of competing phases."]}}